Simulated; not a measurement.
{"formula": "V2O5", "space_group": "Pmmn", "property": "Seebeck coefficient against doping and temperature", "of": {"carriers": "electrons"}, "method": {"name": "Boltzmann equation at a constant relaxation time, on r²SCAN's bands with spin–orbit coupling and without rVV10", "program": "The DFT code and BoltzTraP2 26.3.1", "known_error": "In our only tests with gaps over 1 eV in r²SCAN, on three oxides and TiCoSb, whose gaps reach 2.2 eV, it fell short of all 14 measured coefficients, typically by a third. Our checks add no k-points between the lines that a note describes, so a value can occasionally be off by several times what they show, above all where many bands cross near an edge, as in a supercell."}, "notes": ["Each mass is that of one parabolic band with as many electrons and the same conductivity or Seebeck coefficient.", "The values without an axis are for grains of all orientations side by side.", "While one sign of carrier conducts, the coefficient depends on how the relaxation time changes with energy, and not on its length. The second set of values has scattering in proportion to the density of states, which in doped crystals missed measurements by more, nearly always falling short, and sometimes had the wrong sign.", "Doping only moves the Fermi level in the static crystal's bands, which is crude at 10²¹ per cm³. Phonon drag and polarons are left out, and whether the crystal can be so doped or so heated isn't calculated.", "The remaining notes are on the crystal's structure and ground state.", "A real form can lie above another if it is made at high pressure or temperature. DFT can also misrank two forms, as r²SCAN puts rutile above anatase, and hcp Co above bcc.", "In our tests on thirteen oxides of pentavalent V, the gap in r²SCAN was from 13% narrower than the measured one to 30% wider, and more often wider."], "caution": "Some of these results are doubtful; see the notes after them.", "structure": {"origin_choice": 2, "cell": {"a": 3.535, "b": 11.564, "c": 4.222}, "sites": [["V", "4e", 0.25, 0.1018, 0.1118], ["O", "2a", 0.25, 0.25, 0.0064], ["O", "4e", 0.25, 0.1032, 0.4852], ["O", "4e", 0.25, 0.5687, 0.9962]], "relaxed_in": "r²SCAN+rVV10", "starting_structure": "a calculated one from the Materials Project"}, "values": {"net_doping_per_cm3": [1e+18, 1e+19, 1e+20, 1e+21], "seebeck_coefficient_microvolt_per_K": {"300 K": [-638, -440, -247, -91], "600 K": [-731, -532, -336, -154], "900 K": [-780, -581, -384, -192]}, "seebeck_coefficient_with_scattering_by_density_of_states_microvolt_per_K": {"300 K": [-584, -386, -194, -39], "600 K": [-668, -470, -273, -93], "900 K": [-720, -522, -324, -136]}, "seebeck_coefficient_by_axis_microvolt_per_K": {"a": {"300 K": [-642, -444, -252, -98], "600 K": [-739, -540, -344, -161], "900 K": [-785, -587, -389, -197]}, "b": {"300 K": [-634, -436, null, null], "600 K": [null, null, null, null], "900 K": [null, null, null, null]}, "c": {"300 K": [-630, -432, -238, -75], "600 K": [-704, -506, -309, -117], "900 K": [-739, -541, -342, -144]}}, "conductivity_over_relaxation_time_1e18_per_ohm_m_s": {"300 K": [0.0097, 0.097, 0.96, 8.3], "600 K": [0.008, 0.08, 0.79, 7.0], "900 K": [0.0064, 0.064, 0.63, 5.7]}, "conductivity_over_relaxation_time_by_axis_1e18_per_ohm_m_s": {"a": {"300 K": [0.016, 0.16, 1.6, 15], "600 K": [0.014, 0.14, 1.4, 13], "900 K": [0.012, 0.12, 1.2, 11]}, "b": {"300 K": [0.008, 0.08, null, null], "600 K": [null, null, null, null], "900 K": [null, null, null, null]}, "c": {"300 K": [0.0048, 0.048, 0.47, 3.7], "600 K": [0.0035, 0.035, 0.34, 2.7], "900 K": [0.0024, 0.024, 0.23, 1.9]}}, "undoped_seebeck_coefficient_microvolt_per_K": {"900 K": 243}, "undoped_seebeck_coefficient_with_scattering_by_density_of_states_microvolt_per_K": {"900 K": -181}, "undoped_seebeck_coefficient_by_axis_microvolt_per_K": {"a": {"900 K": -631}, "b": {"900 K": null}, "c": {"900 K": 1078}}, "undoped_conductivity_over_relaxation_time_1e18_per_ohm_m_s": {"900 K": 3.6e-05}, "undoped_conductivity_over_relaxation_time_by_axis_1e18_per_ohm_m_s": {"a": {"900 K": 3.7e-05}, "b": {"900 K": null}, "c": {"900 K": 5.1e-05}}, "undoped_carriers_of_each_sign_per_cm3": {"900 K": 2300000000000000.0}, "fermi_level_above_the_conduction_band_bottom_eV": {"300 K": [-0.13, -0.07, 0.0, 0.1], "600 K": [-0.32, -0.2, -0.07, 0.07], "900 K": [-0.53, -0.35, -0.17, 0.03]}, "conductivity_mass_in_electron_masses": {"300 K": [2.9, 2.9, 2.9, 3.4], "600 K": [3.5, 3.5, 3.6, 4.1], "900 K": [4.4, 4.4, 4.5, 4.9]}, "seebeck_mass_in_electron_masses": {"300 K": [3.1, 3.1, 3.1, 3.2], "600 K": [3.1, 3.1, 3.1, 3.2], "900 K": [3.1, 3.1, 3.0, 3.0]}, "highest_power_factor_over_relaxation_time_1e10_W_per_m_K2_s": {"300 K": 7.6, "600 K": 16, "900 K": 21}, "doping_at_that_power_factor_per_cm3": {"300 K": 4e+20, "600 K": 9e+20, "900 K": 1e+21}, "seebeck_coefficient_at_that_power_factor_microvolt_per_K": {"300 K": -139, "600 K": -165, "900 K": -192}, "gap_of_these_bands_eV": 2.05}, "ground_state": {"method": "r²SCAN+rVV10", "program": "dft", "energy_above_hull_meV_per_atom": 13, "magnetic_order": "none"}, "notes_on_the_results": {"notes": ["The bands have a gap of 2.05 eV, against a gap of 2.05 eV without spin–orbit coupling.", "Within 0.3 eV of their bottom, the conduction bands have minima at Γ (one valley) and at the zone-boundary point k = (0, 0.5, 0) (one valley, 0.08 eV higher). Here k is in the reciprocal axes of the conventional cell. Valleys with a barrier of under 15 meV between them count as one. Where two bands cross, the interpolation can make the crossing look like a valley.", "The sums count the calculated bands' states within 1.2 eV of the band edges, with BoltzTraP2's limit on the Fermi function's argument (fd._FD_XMAX) set to 60. For the second set, our script finds the mean squared velocity at each energy in bins of 0.005 meV, on up to eight randomly shifted k-meshes.", "BoltzTraP2 interpolated the bands from 684 k-points that symmetry leaves distinct, and misses further points near the edges by about 1 meV. The crystal's lattice planes lie up to 11.6 Å apart, so each k-point near a band edge was put on a line of 16 across the zone, at right angles to those planes. As a check, the sums were repeated with lines of half as many, and with a Fourier series that is smoother from one line to the next, each time with other random shifts. That changes the given tables of Seebeck coefficients and conductivities by 5% or less, with a coefficient's size taken as at least 86 μV/K and at most 500. Any that it changes by over 5%, or doesn't give, is null, as is an axis's coefficient wherever its conductivity is. So is any mass or power factor that rests on one, or itself changes by over 10%, or whose best doping isn't settled.", "The undoped values hang on the gap, and the coefficient above all on the assumption that electrons and holes have the same relaxation time. At 900 K the two sets disagree even in its sign, so the bands alone don't settle it. At 900 K they hold only for a perfect crystal, since a real one's defects can outnumber so few carriers. At 300 and 600 K so few carriers cross the gap that they aren't given.", "The highest power factor is sought among the dopings of 10¹⁷ to 10²¹ per cm³ that give the coefficient the carriers' own sign, and leave the Fermi level within 0.5 eV of the gap. At 900 K it is still rising at one of those limits.", "The remaining notes are on the crystal's structure and ground state.", "The crystal's relaxation began in space group Pnma with 28 atoms in the primitive cell, and ended within 0.03 Å of the higher symmetry of space group Pmmn.", "The crystal lies 13 meV per atom above another structure of this formula, one from our own calculations in space group P4/n."]}, "run_times": {"this_property": ["r²SCAN single point, 2 runs (14 atoms): 6 s (48 k-points) and 12 s (224 k-points) on 4 vCPUs (AMD EPYC).", "r²SCAN single point with band energies (14 atoms, 48 k-points, bands at 97 k-points): 7 s on 16 vCPUs (AMD EPYC).", "r²SCAN single point with band energies, 2 runs (14 atoms, 48 k-points): 8 s (bands at 8 k-points) and 9 s (bands at 31 k-points) on 4 vCPUs (AMD EPYC).", "r²SCAN+SOC single point with band energies, 2 runs (14 atoms, 48 k-points): 15 s (bands at 56 k-points) and 24 s (bands at 135 k-points) on 16 vCPUs (AMD EPYC).", "r²SCAN+SOC single point with band energies, 3 runs (14 atoms, 48 k-points): from 43 s (bands at 180 k-points) to 2.3 min (bands at 179 k-points) on 16 vCPUs (Intel Xeon), summing to 4.2 min.", "BoltzTraP2, band interpolation and Boltzmann transport, 3 runs (14 atoms, 12 bands): from 28 s (380 irreducible k-points) to 41 s (684 irreducible k-points) on 4 vCPUs (Intel Xeon), summing to 1.8 min.", "BoltzTraP2, band interpolation and search for valleys (14 atoms, 12 bands, 151 irreducible k-points): 2 s on 4 vCPUs (AMD EPYC).", "Together these used 89 vCPU-minutes."]}}